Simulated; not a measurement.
{"material": "amorphous In₆₆Zn₁₈W₁₆ oxide", "family": "amorphous oxide semiconductors", "design": {"base": "In", "second": "Zn", "second_percent": 18, "third": "W", "third_percent": 16, "fourth": null, "fourth_percent": 0}, "nominal_atomic_percent": {"In": 24.91, "O": 62.26, "W": 6.04, "Zn": 6.79}, "method": "One cell of this glass, which learned potentials quenched from the melt and DFT then relaxed. One cell's values scatter about the glass's. Springs kept the hot anions from pairing. So fast a quench leaves more disorder than a real glass has, and the composition may really crystallise or unmix. VASP then calculated the cells in r²SCAN+rVV10 at one k-point, without spin. A cell counts as relaxed if no force is over 0.15 eV/Å. A learned potential proposes how the ions follow a strain or a field, and directions in which it slides are pinned. That can leave one cell's modulus a fifth too high. The moduli are Voigt's averages, an upper bound. Neighbours are counted within 1.32 times the cation's usual distance to its three nearest anions, and their means are over the cations. The mean bond length averages each kind of bond's median. The formation energy is from the elements' crystals and molecules, whose runs had their own cutoff and k-meshes, with no correction. The electrons' responses are plain r²SCAN's. ε∞ is from our DFT code, by perturbation theory on a 3×3×3 mesh, with the cells as VASP had relaxed them. The ions' part of κ is VASP's, with Born charges from a finite field at one k-point. The spectrum is VASP's, of independent electrons on a 3×3×3 mesh, with the empty bands raised by HSE06's shift. Tauc's line is fitted where α is 30,000 to 200,000 per cm, and no gap is given where it ends well below the cells' lowest transitions. The index is at 633 nm, from our DFT code's ε∞, with that spectrum's dispersion.", "check_against_measurements": {"summary": "Against measurements on dense films and bulk glasses of oxides and oxynitrides, this method's mean error, and its root-mean-square error in a change, were: density 1% low and 5% (45 cases); Young's modulus 18% low and 21% (29 cases); index 1% high and 3% (34 cases); dielectric constant κ 3% low and 37% (76 cases); Tauc gap 13% low and 23% (31 cases, and 1 with no value). Over amorphous materials of all sorts, they were 1% high and 2% for 50 bond lengths, and 1% high and 13% for 53 coordination numbers. No formation energy or thermal conductivity was compared. Those cases had ε∞ from VASP's finite field at one k-point, so the index and κ with our DFT code's ε∞ haven't been compared with measurements.", "properties": {"density": {"bar": "met", "least_change_taken_as_resolved": "12%"}, "Young's modulus": {"bar": "missed, with an error in a change of 21% (23% among films), against a bar of 11% and 64% for predicting no change", "least_change_taken_as_resolved": "26%"}, "refractive index": {"bar": "missed, with an error in a change of 4.1% among films, against a bar of 3.5% and 19% for predicting no change", "least_change_taken_as_resolved": "7%"}, "dielectric constant κ": {"bar": "missed, with an error in a change of 37% (45% among films), against a bar of 15% and 90% for predicting no change", "least_change_taken_as_resolved": "57%"}, "mean bond length": {"bar": "missed, with an error in a change of 2.7% among films, against a bar of 2% and 22% for predicting no change", "least_change_taken_as_resolved": "4%"}, "mean coordination number": {"bar": "missed, with an error in a change of 13% (15% among films), against a bar of 10% and 69% for predicting no change", "least_change_taken_as_resolved": "17%"}}}, "atoms_in_the_cell": {"In": 24, "O": 61, "W": 6, "Zn": 7}, "density_g_per_cm3": 6.931, "youngs_modulus_gpa": 111.946, "mean_coordination": 5.432, "mean_bond_length_angstrom": 2.094, "formation_energy_ev_per_atom": -1.881, "static_dielectric_constant": 16.227, "refractive_index": 2.168, "tauc_gap_ev": 3.298, "bulk_modulus_gpa": 105.201, "shear_modulus_gpa": 42.319, "electronic_dielectric_constant": 4.459, "hse06_gap_between_levels_at_gamma_ev": 3.091, "failures": [], "structure_from_the_learned_potential": {"cubic_cell_side_angstrom": 10.87, "positions_angstrom": {"In": [[9.107, 9.141, 10.185], [1.733, 0.078, 9.48], [8.281, 5.032, 4.176], [5.225, 4.487, 6.09], [9.627, 1.965, 9.439], [0.367, 5.259, 6.403], [3.588, 10.207, 1.119], [2.786, 8.844, 5.99], [6.624, 6.558, 9.958], [5.126, 10.422, 4.029], [10.183, 0.625, 1.365], [0.651, 8.346, 1.134], [7.4, 1.862, 3.68], [0.235, 8.333, 7.977], [8.1, 3.837, 1.031], [1.856, 2.712, 0.799], [8.504, 9.456, 3.51], [2.796, 3.148, 4.379], [10.842, 5.366, 9.949], [8.309, 5.971, 7.152], [5.124, 1.23, 6.673], [0.62, 5.213, 2.781], [8.861, 6.944, 1.745], [5.04, 4.133, 2.215]], "O": [[9.627, 6.168, 5.371], [1.332, 4.295, 8.036], [1.441, 9.433, 4.379], [3.249, 3.158, 2.286], [1.493, 9.972, 7.469], [4.272, 7.714, 4.528], [5.561, 0.112, 0.129], [5.534, 1.515, 4.567], [3.887, 7.768, 7.556], [7.447, 5.811, 0.746], [9.331, 4.042, 7.031], [6.006, 3.281, 0.273], [9.255, 9.572, 8.023], [6.67, 2.972, 6.49], [10.166, 6.416, 8.163], [10.136, 1.608, 7.387], [6.733, 9.349, 5.128], [2.154, 1.698, 8.135], [7.816, 2.161, 8.456], [8.764, 0.318, 10.548], [8.157, 0.663, 5.959], [4.087, 10.425, 5.871], [4.986, 6.25, 2.02], [9.375, 3.881, 10.202], [1.085, 4.353, 4.64], [7.125, 8.527, 10.05], [1.22, 10.279, 1.593], [10.801, 7.282, 2.849], [3.625, 2.846, 6.342], [0.828, 1.816, 2.459], [4.028, 4.872, 7.774], [3.45, 9.386, 9.783], [8.747, 2.968, 4.827], [6.504, 10.494, 7.65], [10.118, 7.12, 0.032], [4.557, 6.684, 10.147], [4.382, 4.528, 4.252], [7.761, 7.427, 3.43], [6.808, 5.761, 5.554], [9.308, 9.079, 5.481], [3.087, 3.559, 10.018], [3.126, 0.278, 3.065], [9.263, 9.175, 1.48], [2.429, 6.33, 3.122], [10.26, 10.799, 3.441], [1.54, 1.34, 4.978], [2.793, 8.091, 1.25], [6.863, 5.211, 8.471], [7.037, 10.801, 2.853], [0.397, 9.331, 9.956], [4.743, 9.087, 2.447], [3.03, 1.012, 0.038], [4.826, 2.269, 8.549], [6.941, 3.847, 2.946], [0.428, 1.489, 10.534], [7.395, 7.919, 7.234], [9.428, 4.925, 2.435], [1.163, 7.389, 6.255], [1.015, 4.664, 0.786], [1.755, 6.969, 9.316], [8.489, 1.896, 1.768]], "W": [[3.394, 7.651, 9.24], [7.901, 9.562, 6.69], [1.312, 0.224, 3.516], [2.975, 3.43, 8.241], [3.808, 7.35, 2.729], [8.498, 2.395, 6.654]], "Zn": [[6.116, 10.06, 9.448], [6.288, 7.465, 4.746], [6.422, 3.416, 9.044], [0.965, 0.91, 6.757], [4.759, 1.869, 10.497], [10.787, 7.861, 4.743], [7.237, 0.5, 0.964]]}}, "structure_relaxed_by_dft": {"cubic_cell_side_angstrom": 10.824, "positions_angstrom": {"In": [[9.05, 9.115, 10.138], [1.726, 0.081, 9.439], [8.232, 5.035, 4.145], [5.2, 4.499, 6.087], [9.577, 1.95, 9.387], [0.386, 5.235, 6.386], [3.632, 10.156, 1.096], [2.788, 8.785, 5.963], [6.598, 6.539, 9.901], [5.077, 10.384, 4.006], [10.118, 0.613, 1.362], [0.665, 8.292, 1.096], [7.364, 1.852, 3.709], [0.227, 8.305, 7.933], [8.075, 3.81, 1.029], [1.84, 2.7, 0.793], [8.456, 9.411, 3.509], [2.816, 3.096, 4.357], [10.814, 5.335, 9.872], [8.266, 5.975, 7.114], [5.11, 1.242, 6.648], [0.614, 5.161, 2.78], [8.824, 6.919, 1.722], [5.029, 4.108, 2.213]], "O": [[9.603, 6.12, 5.338], [1.286, 4.303, 8.081], [1.445, 9.366, 4.36], [3.259, 3.107, 2.265], [1.504, 9.924, 7.436], [4.222, 7.667, 4.515], [5.52, 0.131, 0.151], [5.455, 1.537, 4.526], [3.899, 7.72, 7.517], [7.425, 5.778, 0.722], [9.294, 4.037, 7.037], [6.005, 3.265, 0.277], [9.219, 9.554, 7.993], [6.653, 2.965, 6.411], [10.1, 6.414, 8.124], [10.105, 1.585, 7.332], [6.695, 9.3, 5.112], [2.123, 1.707, 8.106], [7.768, 2.134, 8.39], [8.687, 0.332, 10.49], [8.109, 0.644, 5.893], [4.073, 10.381, 5.865], [4.992, 6.215, 1.985], [9.334, 3.863, 10.15], [1.108, 4.313, 4.639], [7.063, 8.513, 10.058], [1.182, 10.233, 1.606], [10.758, 7.251, 2.818], [3.604, 2.848, 6.349], [0.818, 1.821, 2.46], [3.951, 4.908, 7.729], [3.482, 9.343, 9.725], [8.758, 2.967, 4.802], [6.452, 10.473, 7.619], [10.052, 7.096, 0.001], [4.535, 6.606, 10.117], [4.363, 4.523, 4.24], [7.723, 7.375, 3.411], [6.778, 5.757, 5.536], [9.264, 9.007, 5.465], [3.111, 3.549, 10.0], [3.133, 0.243, 3.023], [9.233, 9.18, 1.482], [2.42, 6.259, 3.05], [10.209, 10.761, 3.486], [1.593, 1.325, 4.937], [2.797, 8.068, 1.224], [6.8, 5.19, 8.404], [6.993, 10.757, 2.863], [0.392, 9.312, 9.918], [4.773, 9.008, 2.433], [2.998, 0.999, 0.047], [4.805, 2.283, 8.517], [6.921, 3.824, 2.951], [0.412, 1.478, 10.492], [7.345, 7.906, 7.264], [9.392, 4.899, 2.413], [1.176, 7.335, 6.231], [1.017, 4.652, 0.771], [1.726, 6.957, 9.283], [8.465, 1.885, 1.795]], "W": [[3.391, 7.594, 9.201], [7.853, 9.545, 6.665], [1.291, 0.199, 3.477], [2.955, 3.429, 8.218], [3.802, 7.3, 2.704], [8.489, 2.399, 6.613]], "Zn": [[6.051, 10.023, 9.412], [6.226, 7.432, 4.718], [6.412, 3.405, 9.029], [0.987, 0.896, 6.697], [4.711, 1.893, 10.47], [10.75, 7.815, 4.715], [7.194, 0.506, 0.982]]}}, "run_times": ["r²SCAN response to a field in our DFT code, 4 runs (98 to 103 atoms): 29 to 35 s each on one H100."]}